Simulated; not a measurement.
{"material": "amorphous Ta₅₁La₃₄Nb₁₅ oxide", "family": "optical oxide films and glasses", "design": {"base": "Ta", "second": "La", "second_percent": 34, "third": "Nb", "third_percent": 15, "fourth": null, "fourth_percent": 0}, "nominal_atomic_percent": {"La": 10.76, "Nb": 4.75, "O": 68.35, "Ta": 16.14}, "method": "One cell of this glass, which learned potentials quenched from the melt and DFT then relaxed. One cell's values scatter about the glass's. Springs kept the hot anions from pairing. So fast a quench leaves more disorder than a real glass has, and the composition may really crystallise or unmix. VASP then calculated the cells in r²SCAN+rVV10 at one k-point, without spin. A cell counts as relaxed if no force is over 0.15 eV/Å. A learned potential proposes how the ions follow a strain or a field, and directions in which it slides are pinned. That can leave one cell's modulus a fifth too high. The moduli are Voigt's averages, an upper bound. Neighbours are counted within 1.32 times the cation's usual distance to its three nearest anions, and their means are over the cations. The mean bond length averages each kind of bond's median. The formation energy is from the elements' crystals and molecules, whose runs had their own cutoff and k-meshes, with no correction. The electrons' responses are plain r²SCAN's. The spectrum is of independent electrons on a finer mesh, with the empty bands raised by HSE06's shift. Tauc's line is fitted where α is 30,000 to 200,000 per cm, and no gap is given where it ends well below the cells' lowest transitions. The index is at 633 nm, from ε∞ in a finite field, with that spectrum's dispersion.", "check_against_measurements": {"summary": "Against measurements on dense films and bulk glasses of oxides and oxynitrides, this method's mean error, and its root-mean-square error in a change, were: density 1% low and 5% (45 cases); Young's modulus 18% low and 21% (29 cases); index 1% high and 3% (34 cases); dielectric constant κ 3% low and 37% (76 cases); Tauc gap 13% low and 23% (31 cases, and 1 with no value). Over amorphous materials of all sorts, they were 1% high and 2% for 50 bond lengths, and 1% high and 13% for 53 coordination numbers. No formation energy or thermal conductivity was compared.", "properties": {"density": {"bar": "met", "least_change_taken_as_resolved": "12%"}, "Young's modulus": {"bar": "missed, with an error in a change of 21% (23% among films), against a bar of 11% and 64% for predicting no change", "least_change_taken_as_resolved": "26%"}, "refractive index": {"bar": "missed, with an error in a change of 4.1% among films, against a bar of 3.5% and 19% for predicting no change", "least_change_taken_as_resolved": "7%"}, "dielectric constant κ": {"bar": "missed, with an error in a change of 37% (45% among films), against a bar of 15% and 90% for predicting no change", "least_change_taken_as_resolved": "57%"}, "Tauc gap": {"bar": "missed, with an error in a change of 23%, against a bar of 9% and 39% for predicting no change", "least_change_taken_as_resolved": "26%"}, "mean bond length": {"bar": "missed, with an error in a change of 2.7% among films, against a bar of 2% and 22% for predicting no change", "least_change_taken_as_resolved": "4%"}, "mean coordination number": {"bar": "missed, with an error in a change of 13% (15% among films), against a bar of 10% and 69% for predicting no change", "least_change_taken_as_resolved": "17%"}}}, "known_limit": "In the comparison with measurements, five of nine films with much La or Zr had a calculated κ of 1.6 to 1.8 times the measured one, though two of LaLuO₃ had a third too little. So a rise in κ that comes from adding either may not be real.", "atoms_in_the_cell": {"La": 11, "Nb": 5, "O": 69, "Ta": 16}, "density_g_per_cm3": 6.658, "youngs_modulus_gpa": 70.802, "mean_coordination": 6.156, "mean_bond_length_angstrom": 2.205, "formation_energy_ev_per_atom": -3.276, "static_dielectric_constant": 19.652, "refractive_index": 2.051, "tauc_gap_ev": 4.778, "bulk_modulus_gpa": 64.253, "shear_modulus_gpa": 26.893, "electronic_dielectric_constant": 4.054, "hse06_gap_between_levels_at_gamma_ev": 4.615, "failures": [], "structure_from_the_learned_potential": {"cubic_cell_side_angstrom": 11.504, "positions_angstrom": {"La": [[5.935, 6.204, 7.484], [10.493, 1.584, 0.945], [6.717, 10.033, 5.362], [3.211, 4.105, 4.416], [0.044, 0.49, 8.71], [10.031, 8.991, 11.053], [4.722, 5.427, 11.145], [11.398, 5.41, 6.044], [6.398, 9.473, 0.838], [0.279, 4.366, 10.1], [4.352, 1.219, 9.848]], "Nb": [[2.907, 1.164, 2.561], [8.954, 7.791, 6.385], [4.182, 9.375, 9.005], [0.425, 0.943, 4.859], [8.76, 7.382, 2.821]], "O": [[2.168, 5.621, 10.868], [9.777, 10.552, 9.137], [6.604, 4.15, 1.334], [6.768, 5.941, 10.057], [9.205, 9.494, 5.663], [7.397, 4.161, 7.974], [5.271, 9.019, 2.928], [0.061, 3.956, 1.052], [4.156, 5.622, 8.901], [11.397, 10.863, 4.061], [5.011, 10.397, 10.35], [7.224, 10.664, 7.731], [0.987, 5.252, 3.663], [3.442, 8.118, 10.322], [3.484, 0.311, 0.899], [7.92, 9.136, 3.368], [5.589, 1.921, 8.061], [9.028, 1.486, 8.496], [4.574, 4.083, 6.808], [5.573, 7.354, 0.938], [1.643, 2.086, 3.942], [7.34, 6.194, 3.487], [10.346, 8.405, 3.14], [9.628, 3.632, 5.808], [1.182, 7.62, 5.956], [9.757, 5.685, 2.513], [10.547, 1.943, 3.504], [4.858, 5.572, 3.121], [5.71, 3.533, 4.54], [6.967, 1.116, 10.281], [0.435, 9.853, 7.78], [7.872, 9.964, 10.641], [8.105, 3.309, 3.515], [5.513, 0.493, 5.648], [2.233, 11.384, 9.947], [8.522, 0.24, 4.262], [3.342, 11.495, 3.923], [8.275, 6.7, 7.99], [10.626, 7.386, 7.447], [1.798, 9.276, 0.719], [9.495, 6.688, 5.055], [1.355, 5.829, 8.134], [9.632, 10.731, 1.768], [10.017, 4.353, 8.331], [3.669, 1.977, 5.853], [8.124, 1.791, 1.119], [8.436, 7.873, 1.098], [0.342, 6.94, 0.963], [1.841, 4.173, 6.227], [1.162, 0.791, 1.643], [8.474, 3.749, 10.536], [4.075, 9.608, 5.639], [5.282, 3.071, 10.957], [11.335, 2.179, 10.329], [3.876, 6.422, 6.126], [7.073, 7.827, 6.017], [3.81, 2.722, 2.514], [5.501, 8.433, 8.319], [9.786, 6.375, 10.432], [7.589, 2.178, 6.103], [2.766, 8.469, 7.742], [10.573, 1.342, 6.074], [0.656, 8.043, 9.928], [1.664, 0.292, 6.175], [3.046, 7.707, 3.855], [3.892, 11.055, 7.835], [11.385, 11.051, 11.183], [2.441, 3.262, 8.977], [3.095, 6.949, 1.333]], "Ta": [[0.818, 8.127, 7.976], [5.545, 2.408, 6.327], [8.485, 5.516, 9.493], [8.806, 3.079, 7.504], [3.014, 7.972, 5.71], [9.027, 2.101, 4.594], [3.611, 0.02, 5.971], [9.638, 10.194, 3.506], [7.161, 2.727, 11.381], [6.606, 4.504, 3.16], [1.956, 7.422, 11.326], [8.033, 11.278, 9.21], [2.879, 4.638, 7.852], [0.024, 5.474, 2.089], [1.714, 11.029, 0.204], [4.476, 7.379, 2.551]]}}, "structure_relaxed_by_dft": {"cubic_cell_side_angstrom": 11.433, "positions_angstrom": {"La": [[5.895, 6.142, 7.42], [10.356, 1.568, 0.897], [6.649, 9.975, 5.245], [3.189, 4.1, 4.415], [0.051, 0.467, 8.618], [10.009, 8.902, 10.943], [4.71, 5.43, 11.13], [11.297, 5.356, 6.018], [6.456, 9.522, 0.906], [0.249, 4.346, 10.087], [4.302, 1.199, 9.809]], "Nb": [[2.872, 1.14, 2.567], [8.903, 7.786, 6.361], [4.207, 9.282, 8.97], [0.434, 1.006, 4.875], [8.737, 7.349, 2.802]], "O": [[2.182, 5.538, 10.882], [9.705, 10.385, 8.963], [6.586, 4.195, 1.273], [6.727, 5.839, 9.986], [9.176, 9.474, 5.597], [7.364, 4.069, 7.896], [5.314, 9.023, 3.019], [0.014, 3.876, 1.076], [4.1, 5.592, 8.855], [11.389, 10.814, 4.121], [4.998, 10.321, 10.316], [7.102, 10.572, 7.654], [0.977, 5.204, 3.681], [3.378, 8.08, 10.257], [3.457, 0.22, 0.952], [7.91, 9.104, 3.303], [5.521, 1.931, 8.02], [8.968, 1.423, 8.432], [4.49, 4.079, 6.795], [5.541, 7.439, 0.941], [1.624, 2.135, 3.918], [7.222, 6.244, 3.45], [10.334, 8.352, 3.135], [9.508, 3.671, 5.681], [1.224, 7.464, 5.916], [9.656, 5.608, 2.532], [10.498, 1.931, 3.471], [4.759, 5.522, 2.983], [5.712, 3.648, 4.597], [6.925, 1.102, 10.189], [0.568, 9.761, 7.761], [7.869, 9.937, 10.603], [8.008, 3.303, 3.41], [5.456, 0.516, 5.611], [2.207, 11.354, 9.902], [8.449, 0.247, 4.188], [3.159, 11.381, 3.968], [8.25, 6.587, 7.905], [10.572, 7.363, 7.392], [1.644, 9.2, 0.721], [9.405, 6.691, 5.011], [1.327, 5.754, 8.147], [9.63, 10.683, 1.768], [9.993, 4.281, 8.24], [3.651, 2.001, 5.787], [7.952, 1.725, 1.162], [8.428, 7.812, 1.067], [0.292, 6.855, 0.954], [1.806, 4.113, 6.241], [1.138, 0.854, 1.595], [8.473, 3.658, 10.476], [4.077, 9.582, 5.608], [5.202, 3.039, 10.928], [11.239, 2.164, 10.233], [4.05, 6.437, 5.802], [7.023, 7.822, 6.008], [3.866, 2.642, 2.548], [5.552, 8.31, 8.379], [9.742, 6.277, 10.353], [7.552, 2.117, 6.032], [2.842, 8.314, 7.652], [10.475, 1.426, 6.072], [0.646, 7.909, 9.853], [1.631, 0.435, 6.265], [2.959, 7.84, 3.725], [3.864, 10.96, 7.815], [11.268, 11.002, 11.067], [2.425, 3.141, 8.998], [3.11, 6.983, 1.324]], "Ta": [[0.885, 8.007, 7.911], [5.524, 2.418, 6.285], [8.441, 5.412, 9.409], [8.792, 3.009, 7.396], [3.036, 7.939, 5.6], [8.934, 2.114, 4.49], [3.563, 0.043, 5.97], [9.644, 10.147, 3.516], [7.086, 2.7, 11.312], [6.532, 4.543, 3.11], [1.923, 7.364, 11.29], [7.984, 11.183, 9.096], [2.84, 4.528, 7.878], [11.432, 5.402, 2.107], [1.66, 10.966, 0.212], [4.477, 7.402, 2.57]]}}, "run_times": ["melt and quench on the learned potential PET-MAD-S 1.6 (with VASP's single points, to correct its pressure), 6 runs (101 to 102 atoms): 9,608 to 10,499 s each on 4 vCPUs (AMD EPYC).", "r²SCAN+rVV10 relaxation in VASP, 6 runs (101 to 102 atoms): 846 to 4,076 s each on 16 vCPUs (AMD EPYC, Intel Xeon).", "r²SCAN response to a field in VASP, 4 runs (101 atoms): 2,169 to 4,315 s each on 16 vCPUs (AMD EPYC, Intel Xeon).", "r²SCAN+rVV10 force constants in VASP, 4 runs (101 atoms): 965 to 2,422 s each on 16 vCPUs (AMD EPYC, Intel Xeon).", "r²SCAN+rVV10 elastic constants in VASP, 4 runs (101 to 102 atoms): 1,321 to 1,976 s each on 16 vCPUs (AMD EPYC, Intel Xeon).", "HSE06 levels in VASP, 4 runs (101 atoms): 409 to 633 s each on 16 vCPUs (AMD EPYC, Intel Xeon).", "r²SCAN optical spectrum in VASP, 4 runs (101 atoms): 718 to 1,069 s each on 16 vCPUs (AMD EPYC, Intel Xeon).", "r²SCAN response to a field in VASP (again, by damped steps, as the Born charges had missed their sum rule) (101 atoms): 3,969 s on 16 vCPUs (Intel Xeon).", "r²SCAN+rVV10 elastic constants in VASP, with no result, 2 runs: 2,164 to 3,605 s each on 16 vCPUs (AMD EPYC, Intel Xeon)."]}